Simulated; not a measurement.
{"formula": "La4CrGa12", "space_group": "Im-3m", "property": "magnetic ground state among collinear orders", "method": {"name": "r²SCAN", "program": "dft", "known_error": "On metals of V to Ni other than oxides and halides in our tests, it told rightly whether a magnet has a net moment or is an antiferromagnet in 82 of 96, made strong magnets' net moments 14% too large on average, and gave moments to 13 of 22 that have no magnetic order. Its competing phases and elements may have used any of our builds. Put on one zero, their energies agreed within 0.13 meV per atom in nine of ten, but about one magnetic run in fifty ended in another state."}, "notes": ["The moments are spins alone, and a site's is that within a sphere whose radius is about 0.4 of its atom's shortest bond.", "r²SCAN puts the magnetic metals Cr, Fe and Co too low in energy beside many of their compounds, so one that has been made can seem unstable, most of all where that element is among its competing phases.", "Plain r²SCAN's moments in the antiferromagnetic metals that we tested were about right where the measured ones are large, but 1 to 2 μB too high where those are about 2 μB or less. Plain r²SCAN also gives moments, small or large, to many metals that have no magnetic order."], "caution": "Some of these results are doubtful; see the notes after them.", "structure": {"cell": {"a": 8.953}, "sites": [["La", "8c", 0.25, 0.25, 0.25], ["Cr", "2a", 0, 0, 0], ["Ga", "12d", 0.25, 0, 0.5], ["Ga", "12e", 0.3096, 0, 0]], "relaxed_in": "r²SCAN", "starting_structure": "a guess, made by putting other elements into another crystal's structure, and relaxing or resizing it with learned potentials"}, "values": {"magnetic_order": "antiferromagnetic", "kind_of_order_is_decided_in_this_method": true, "net_moment_μB_per_formula_unit": 0.0, "site_moments_μB": {"Cr": [3.68, -3.68]}, "list_of_orders": [{"order": "the ground state's order (spins opposed in all of the Cr–Cr pairs at 7.75 Å)", "energy_meV_per_magnetic_atom": -37}, {"order": "parallel spins", "energy_meV_per_magnetic_atom": 0}, {"order": "spins opposed in half of the Cr–Cr pairs at 7.75 Å", "energy_meV_per_magnetic_atom": 16.7}]}, "ground_state": {"method": "r²SCAN", "program": "dft", "energy_above_hull_meV_per_atom": 101}, "notes_on_the_results": {"notes": ["By their coarse meshes of k-points, the list's energies can be several meV off.", "Spins are opposed in all of the Cr–Cr pairs at 7.75 Å and in none at 8.95 Å. The spins form alternating (100) layers, 4.5 Å apart. With its spins parallel, the net moment is 3.74 μB per formula unit, which counts the spin outside the spheres too.", "This is the lowest state found from three collinear starts. The list's distances and energies, per Cr, are from rougher runs with fewer k-points, on the structure relaxed from parallel spins. With the full k-points, and relaxed only where that promised a gain, this state lies 55 meV per Cr below parallel spins. Relaxing this order promised next to no gain, so its structure is the one to which the parallel start relaxed."]}}